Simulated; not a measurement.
{"formula": "SrYAgSe3", "space_group": "Cmcm", "property": "dielectric response", "method": {"name": "r²SCAN perturbation theory for the field, and r²SCAN+rVV10 finite displacements for the vibrations, at 0 K", "program": "dft", "known_error": "In our tests against measurements, in r²SCAN, electronic permittivities over 5, in transition metals' compounds, were typically 16% too high (12 crystals), and static ones under 20 in those compounds were 13% off (10, mostly measured at room temperature)."}, "notes": ["The indices and the reflectance, at normal incidence, hold well below the gap and above the vibrations, and the polarisability is by Clausius and Mossotti's relation. A single permittivity is a mean over directions, and the single index and the reflectance follow from the mean electronic permittivity. The principal indices are listed lowest first, and the birefringence is their spread.", "Tensors have x along a and y in the plane of a and b, and a Born tensor is that of the atom at its site's listed position, with a row for each direction of the field. An element's sites are numbered in the structure's order.", "The listed frequencies are harmonic, at Γ and transverse, with each degenerate set given once. Stability away from Γ wasn't calculated.", "The remaining notes are on the crystal's structure and ground state.", "r²SCAN+rVV10 puts Cu's and Ag's filled d levels too high, so such a compound's gap is typically 0.6 to 1.1 eV too narrow, and can close."], "caution": "The crystal's structure or ground state is in some doubt; see the notes after the results.", "values": {"static_permittivity": 16.1, "electronic_permittivity": 6.63, "ionic_permittivity": 9.52, "refractive_index": 2.57, "principal_refractive_indices": [2.497, 2.604, 2.622], "birefringence": 0.125, "reflectance_below_the_gap": 0.194, "electronic_polarisability_Å3_per_formula_unit": 23.6, "static_permittivity_tensor": [[16.2, 0, 0], [0, 12.7, 0], [0, 0, 19.5]], "electronic_permittivity_tensor": [[6.88, 0, 0], [0, 6.24, 0], [0, 0, 6.78]], "born_charges_e": [{"site": "Ag", "mean": 0.54, "tensor": [[0.55, 0, 0], [0, 0.58, 0], [0, 0, 0.5]]}, {"site": "Sr", "mean": 2.85, "tensor": [[2.61, 0, 0], [0, 3.32, 0], [0, 0, 2.6]]}, {"site": "Y", "mean": 3.71, "tensor": [[4.41, 0, 0], [0, 2.54, -0.14], [0, -0.06, 4.18]]}, {"site": "Se1", "mean": -2.37, "tensor": [[-2.16, 0, 0], [0, -2.07, 0], [0, 0, -2.89]]}, {"site": "Se2", "mean": -2.36, "tensor": [[-2.71, 0, 0], [0, -2.19, 0.23], [0, 0.31, -2.2]]}], "infrared_active_frequencies_cm-1": [43, 63, 82, 84, 92, 99, 116, 136, 140, 143, 162, 169, 174, 188, 192, 196], "permittivity_that_each_adds": [0.7, 0.1, 0.42, 0.01, 1.12, 0.05, 1.56, 2.71, 0.01, 1.98, 0.01, 0.2, 0.27, 0.0, 0.31, 0.07], "other_optical_frequencies_cm-1": [50, 56, 60, 66, 79, 89, 107, 117, 125, 129, 131, 149, 161, 169, 173, 185, 186], "highest_polar_longitudinal_frequency_cm-1": 221}, "structure": {"cell": {"a": 4.163, "b": 13.716, "c": 10.627}, "sites": [["Ag", "4c", 0, 0.4723, 0.25], ["Sr", "4c", 0, 0.7547, 0.25], ["Y", "4a", 0, 0, 0], ["Se", "4c", 0, 0.0892, 0.25], ["Se", "8f", 0, 0.3584, 0.0548]], "relaxed_in": "r²SCAN+rVV10", "starting_structure": "a calculated one, made by putting other elements into a structure from the Materials Project or the Crystallography Open Database and relaxing it with the learned potential PET-OMat"}, "ground_state": {"method": "r²SCAN+rVV10", "program": "dft", "energy_above_hull_meV_per_atom": 9, "magnetic_order": "none"}, "notes_on_the_results": {"notes": ["Of the 9.52 that the ions add to the mean permittivity, 2.71 comes from the vibration at 136 cm⁻¹ (kinetic energy 54% Y and 38% Se), 1.98 from that at 143 cm⁻¹ (56% Y and 40% Se) and 1.56 from that at 116 cm⁻¹ (68% Sr and 27% Se). The lowest vibration that adds 0.1 or more is at 43 cm⁻¹ (40% Sr, 32% Se and 22% Y), and adds 0.70. The polar vibrations' mean frequency, weighted by what each adds and taken over inverse squares, is 98 cm⁻¹.", "The lowest optical vibration's kinetic energy is 40% Sr, 32% Se and 22% Y, and the highest one's 50% Se, 33% Y and 17% Ag.", "The structure's symmetry forbids piezoelectricity.", "The remaining notes are on the crystal's structure and ground state.", "The crystal lies 9 meV per atom above another structure of this formula, one from Alexandria in space group P2_1/m."]}, "run_times": {"this_property": ["r²SCAN+rVV10 finite-difference Γ-point phonons with their ground state (12 atoms, 81 k-points): 2.4 min on 16 vCPUs (Intel Xeon).", "r²SCAN DFPT permittivity and Born charges with their ground state (12 atoms, 81 k-points, further k-points of its own for the field's response): 51 s on 16 vCPUs (AMD EPYC).", "Together these used 53 vCPU-minutes."]}}